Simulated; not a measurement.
{"formula": "Y12Co6Cu", "space_group": "Im-3", "property": "Bader charges", "method": {"name": "r²SCAN, with Bader's analysis of the density", "program": "our DFT code", "known_error": "In our tests on over 100 crystals, our DFT code's and VASP's mean charges of an element differed by 0.01 e in the median, and by about 0.3 e at most, in perchlorates, where our DFT code's match a calculation with all the electrons."}, "notes": ["A Bader charge is not an oxidation state: in a salt it's usually smaller, and in an alloy it also counts how the atoms share the space.", "Our own script averages the atoms' charges, and gives any maximum of the density on a bond between two like atoms of a non-metal or metalloid to those atoms.", "Electrons between the atoms, as in an electride, count as an atom's unless the density has a maximum there.", "The remaining notes are on the crystal's structure and ground state.", "r²SCAN puts the magnetic metals Cr, Fe and Co too low in energy beside many of their compounds, so one that has been made can seem unstable, most of all where that element is among its competing phases.", "r²SCAN can give a metal moments that are too large, or that the real one lacks, and can choose the wrong order."], "structure": {"cell": {"a": 9.655}, "sites": [["Y", "24g", 0, 0.1925, 0.3003], ["Co", "12e", 0.1118, 0, 0.5], ["Cu", "2a", 0, 0, 0]], "relaxed_in": "r²SCAN", "starting_structure": "a calculated one from the Alexandria database"}, "values": {"mean_charges_e": {"Y": 1.2, "Co": -1.82, "Cu": -2.02}, "mean_basin_volumes_Å3": {"Y": 20.2, "Co": 25.6, "Cu": 38.6}, "electrons_outside_the_atoms_per_formula_unit": 1.49}, "ground_state": {"method": "r²SCAN", "program": "our DFT code", "energy_above_hull_meV_per_atom": 63, "magnetic_order": "ferromagnetic"}, "notes_on_the_results": {"notes": ["The density has maxima away from the nuclei, whose 1.49 electrons per formula unit belong to no atom.", "The basins leave out 3% of the cell, where the density is under 0.001 electrons per bohr³ or belongs to no atom."]}, "run_times": {"this_property": ["Our DFT code, r²SCAN single point with Bader charges (19 atoms, 6×6×6 k-mesh, spin-polarised): 68 s on 16 vCPUs (AMD EPYC)."]}}